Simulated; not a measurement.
{"formula": "LuBi(BO3)2", "space_group": "R-3", "property": "orbital make-up of the electronic states", "method": {"name": "r²SCAN, with Löwdin's projections of the states", "program": "our DFT code", "known_error": "In our tests on 61 crystals, our DFT code and VASP agreed within 0.05 eV on a centre and 1 point on a share nine times in ten, but another choice of orbitals often changes a share by 10 to 60% of itself, and typically moves a centre by 0.1 eV, or by 0.3 for an early metal's d and 0.7 for a metal's p."}, "notes": ["Our DFT code projects the states on free atoms' orbitals, made orthogonal by Löwdin's method, and our own script averages over energy, so counts and shares are approximate.", "A shell's centre is the mean energy of the middle 80% of its filled states, over all its element's atoms, and its marks are the means around their 10% and 90% points. Its count includes its share of the bonds, so a formally empty shell has one too.", "What a shell has below the lowest energy that is counted, as in the 2s bands of N, O and F, is left out, so its count can be short.", "Energies are from the valence-band top, and states are counted down to −12 eV, or −17 for Bi 6s. A shell may have gaps between its marks, so its centre is a mean and needn't be a level. Weight in a distant band can pull a mark far out, and the centre too.", "The shares of the highest filled and the lowest empty state are means over any states that are degenerate with them. Those within 0.3 eV can differ, since a flatter band nearby can outweigh that state.", "The rest of the states lies in shells that aren't named, such as most elements' outer s, or in no orbital, as between the atoms. Most metals' empty p shells aren't projected on, so their neighbours' counts and shares take in part of that weight.", "The d shell of Lu is wide enough to take in part of the neighbours' states, so its weight in the filled states can be too high.", "r²SCAN puts Lu's filled 4f levels too high, so their centre is too shallow.", "These states are calculated without spin–orbit coupling, which would split Bi 6p and Lu 4f.", "The remaining notes are on the crystal's structure and ground state.", "With spin–orbit coupling a gap in r²SCAN is usually too narrow, so it needn't be nearer the real one than the gap without."], "structure": {"cell": {"a": 5.025, "c": 16.617}, "sites": [["Lu", "3a", 0, 0, 0], ["Bi", "3b", 0, 0, 0.5], ["B", "6c", 0, 0, 0.2528], ["O", "18f", 0.0215, 0.2844, 0.7473]], "relaxed_in": "r²SCAN", "starting_structure": "a calculated one, made by putting other elements into a structure from the Materials Project or the Crystallography Open Database and relaxing it with the learned potential PET-OMat"}, "values": {"filled_shells": {"Lu 5d": {"electrons_per_atom": 1.1, "centre_eV": -3.8, "lower_mark_eV": -6.5, "upper_mark_eV": -1.4}, "Lu 4f": {"electrons_per_atom": 14.0, "centre_eV": -2.14, "lower_mark_eV": -2.6, "upper_mark_eV": -1.7}, "Bi 6s": {"electrons_per_atom": 1.9, "centre_eV": -8.2, "lower_mark_eV": -9.9, "upper_mark_eV": -0.5}, "Bi 6p": {"electrons_per_atom": 1.2, "centre_eV": -4.28, "lower_mark_eV": -6.3, "upper_mark_eV": -2.0}, "B 2p": {"electrons_per_atom": 1.0, "centre_eV": -4.86, "lower_mark_eV": -5.9, "upper_mark_eV": -3.0}, "O 2p": {"electrons_per_atom": 4.9, "centre_eV": -3.25, "lower_mark_eV": -6.1, "upper_mark_eV": -1.0}}, "shares_within_0.3_eV_of_the_valence_band_top_percent": {"O 2p": 80, "Bi 6s": 12, "Lu 4f": 2, "Lu 5d": 1, "B 2p": 1, "the rest": 3}, "shares_within_0.3_eV_of_the_conduction_band_bottom_percent": {"Bi 6p": 62, "Lu 5d": 10, "O 2p": 9, "B 2p": 4, "the rest": 14}, "shares_of_the_highest_filled_state_percent": {"O 2p": 81, "Bi 6s": 13, "Lu 4f": 2, "the rest": 3}, "shares_of_the_lowest_empty_state_percent": {"Bi 6p": 61, "Lu 5d": 15, "O 2p": 6, "B 2p": 5, "the rest": 14}}, "ground_state": {"method": "r²SCAN", "program": "our DFT code", "energy_above_hull_meV_per_atom": 11, "magnetic_order": "none"}, "notes_on_the_results": {"notes": ["The remaining notes are on the crystal's structure and ground state.", "Without spin–orbit coupling, a wide gap in r²SCAN of an oxide of Bi is typically within about 10% of the measured edge of absorption."]}, "run_times": {"this_property": ["Our DFT code, r²SCAN single point with density of states (10 atoms, 6×6×6 k-mesh, 13×13×13 k-mesh for the density of states): 9 s on 16 vCPUs (AMD EPYC)."]}}